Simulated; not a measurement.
{"formula": "Ba5RhAg2", "space_group": "C2/c", "property": "orbital make-up of the electronic states", "method": {"name": "r²SCAN, with Löwdin's projections of the states", "program": "our DFT code", "known_error": "In our tests on 61 crystals, our DFT code and VASP agreed within 0.05 eV on a centre and 1 point on a share nine times in ten, but another choice of orbitals often changes a share by 10 to 60% of itself, and typically moves a centre by 0.1 eV, or by 0.3 for an early metal's d and 0.7 for a metal's p."}, "notes": ["Our DFT code projects the states on free atoms' orbitals, made orthogonal by Löwdin's method, and our own script averages over energy, so counts and shares are approximate.", "A shell's centre is the mean energy of the middle 80% of its filled states, over all its element's atoms, and its marks are the means around their 10% and 90% points. Its count includes its share of the bonds, so a formally empty shell has one too.", "Energies are from the Fermi level, and states are counted down to −12 eV, or −17 for Ba 5p. A shell may have gaps between its marks, so its centre is a mean and needn't be a level. Weight in a distant band can pull a mark far out, and the centre too.", "Densities of states are of both spins, and are converged to about 5%, except beside narrow peaks and in dips. Those at the Fermi level are averaged over about 0.1 eV, so beside a steep edge they take in its tail.", "The rest of the states lies in shells that aren't named, such as most elements' outer s, or in no orbital, as between the atoms. Most metals' empty p shells aren't projected on, so their neighbours' counts and shares take in part of that weight.", "The empty d shell of Ba is projected on for the shares, and not for the counts.", "The d shell of Ba is wide enough to take in part of the neighbours' states, so its weight at the Fermi level can be too high.", "These states are calculated without spin–orbit coupling, which would split Ba 5p."], "structure": {"cell": {"a": 19.472, "b": 7.796, "c": 8.769, "beta": 97.79}, "sites": [["Ba", "4e", 0, 0.0831, 0.25], ["Ba", "8f", 0.1025, 0.3793, 0.9257], ["Ba", "8f", 0.2172, 0.071, 0.303], ["Rh", "4c", 0.25, 0.25, 0], ["Ag", "8f", 0.1015, 0.2025, 0.5709]], "relaxed_in": "r²SCAN", "starting_structure": "a calculated one from the Alexandria database"}, "values": {"filled_shells": {"Ba 5p": {"electrons_per_atom": 6.0, "centre_eV": -14.23, "lower_mark_eV": -14.7, "upper_mark_eV": -13.8}, "Rh 4d": {"electrons_per_atom": 9.1, "centre_eV": -1.69, "lower_mark_eV": -1.9, "upper_mark_eV": -1.3}, "Ag 4d": {"electrons_per_atom": 9.9, "centre_eV": -4.88, "lower_mark_eV": -5.0, "upper_mark_eV": -4.8}}, "states_at_the_fermi_level_per_eV_per_atom": 0.74, "mean_states_per_eV_per_atom_in_ranges_from_the_fermi_level": {"−1.5 to 0 eV": 0.64, "−0.3 to 0 eV": 0.77, "0 to 0.3 eV": 0.64, "0 to 1.5 eV": 1.17}, "shares_at_the_fermi_level_percent": {"Ba 5d": 67, "Rh 4d": 3, "Ag 4d": 1, "the rest": 30}, "states_at_the_fermi_level_per_eV_per_atom_of_its_element": {"Ba 5d": 0.79, "Rh 4d": 0.17, "Ag 4d": 0.018}}, "ground_state": {"method": "r²SCAN", "program": "our DFT code", "energy_above_hull_meV_per_atom": 46, "magnetic_order": "none"}, "notes_on_the_results": {"notes": ["Within 1.5 eV of the Fermi level the density of states, per eV and atom and averaged over about 0.1 eV, is highest (1.76) at the lower end of that range. Within 1.5 eV of the Fermi level it is lowest (0.42) at −1.20 eV."]}, "run_times": {"this_property": ["Our DFT code, r²SCAN single point with density of states, 2 runs (16 atoms, 100 k-points, 648-point k-mesh for the density of states): 2.2 to 3.4 min each on 16 vCPUs (Intel Xeon).", "Of these, the runs added for the analysis of the shells (methods run: r²SCAN) used 54 vCPU-minutes.", "Of these, the runs added for the analysis of the Fermi level (methods run: r²SCAN) used 35 vCPU-minutes.", "A calculation may also rest on runs that weren't added for it."]}}